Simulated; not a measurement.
{"formula": "VPt3", "space_group": "Pm-3m", "property": "vacancy", "of": {"defect": "Pt vacancy", "ends_as": "V on Pt's site, 4.8 Å from a vacancy of V", "charge": 0}, "method": {"name": "r²SCAN supercell, relaxed in a fixed cell", "program": "dft", "known_error": "In 25 pure metals the vacancy's energy was 0.3 eV from the measured one on average and up to 1.1 eV off; no alloy or metallic compound was checked, and of magnetic compounds only two oxides, whose O vacancies were 0.3 and 0.9 eV too high."}, "notes": ["Those differ slightly, which adds to the error of any difference between the runs, and can by itself fail a check.", "It is in a ferromagnetic supercell of 48 atoms that repeats every 9.6 Å.", "In the compound the chemical potential of Pt is at most its element's, and wherever it is lower, the vacancy costs less by as much.", "The values leave out spin–orbit coupling.", "The remaining notes are on the crystal's structure and ground state.", "r²SCAN can give a metal moments that are too large, or that the real one lacks, and can choose the wrong order."], "structure": {"cell": {"a": 3.899}, "sites": [["V", "1a", 0, 0, 0], ["Pt", "3c", 0, 0.5, 0.5]], "relaxed_in": "r²SCAN", "starting_structure": "a measured one from the Crystallography Open Database"}, "values": {"formation_energy_with_its_atom_put_in_its_element_eV": 1.6, "the_same_with_no_atom_moved_eV": 2.14, "element_as": "fcc Pt (space group Fm-3m)", "change_of_net_moment_muB": null}, "ground_state": {"method": "r²SCAN", "program": "dft", "energy_above_hull_meV_per_atom": 0, "magnetic_order": "ferromagnetic"}, "notes_on_the_results": {"notes": ["Relaxing moves the nearest atoms: 4 V by 0.02 Å outwards on average; 8 Pt by 0.05 Å inwards. One V atom moves into the empty site and leaves its own, so the defect is an antisite, 4.8 Å from a vacancy of V. The distances that shorten by 0.4 Å or more, to under 3.6 Å, are 2 V–V from 5.51 to 2.78 Å, 1 V–V from 3.90 to 2.76 Å, 1 V–V from 6.75 to 2.77 Å, 2 Pt–V from 4.78 to 2.70 Å, 2 Pt–V from 6.16 to 2.70 Å and 2 Pt–V from 7.29 to 2.71 Å.", "A state with another net moment lies within 0.01 eV of this one, so its moment is unsure.", "A learned potential (PET-OMat) gave DFT its first guess, and found no other low minimum by pushing the atoms around this vacancy. The potential also relaxed nearby atoms of other elements into the empty site. Only its lowest result was a further starting structure for DFT, with one V moved in from 4.8 Å away, though the nearest V lies at 2.8 Å. That led to the lowest form. A form with the site still empty could persist behind a barrier, which wasn't calculated. Such a search can miss a still lower form. Also relaxed: the same site from its first guess, 0.31 eV higher (its largest move is Pt's 0.07 Å)."]}, "run_times": {"this_property": ["The learned potential PET-OMat, relaxations of a supercell with a vacancy (47 atoms, 1 defect position): 36 s on 16 vCPUs (AMD EPYC).", "r²SCAN relaxation in a fixed cell (47 atoms, 3×3×3 k-mesh, spin-polarised, 3 steps): 8.8 min on 16 vCPUs (Intel Xeon).", "r²SCAN single point, 2 runs (4 atoms, spin-polarised): 12 s (324 k-points) and 70 s (2,592 k-points) on 4 vCPUs (AMD EPYC).", "r²SCAN single point (47 atoms, 3×3×3 k-mesh, spin-polarised): 2.8 min on 16 vCPUs (AMD EPYC).", "r²SCAN single point (47 atoms, 6×6×6 k-mesh, spin-polarised): 34 min on 32 vCPUs (AMD EPYC).", "r²SCAN relaxation in a fixed cell, 3 runs (3×3×3 k-mesh, spin-polarised): from 3.1 min (48 atoms, 4 steps) to 4.2 min (47 atoms, 5 steps) on 16 vCPUs (Intel Xeon), summing to 11 min.", "r²SCAN single point, 2 runs (47 atoms, 3×3×3 k-mesh, spin-polarised): 4.0 to 5.0 min each on 16 vCPUs (Intel Xeon).", "r²SCAN single point (47 atoms, 6×6×6 k-mesh, spin-polarised): 8.9 min on 32 vCPUs (Intel Xeon).", "Together these used 31 vCPU-hours.", "Its runs, timed or not, include those on the perfect crystal, but not any shared ones behind its element's energy.", "Besides those, the learned potential PET-OMat, relaxations with an atom of another element moved into the empty site: 5 min on 16 vCPUs (AMD EPYC), for 64 vacancies at once."]}}